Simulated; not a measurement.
{"property": "core-level binding energies and their shifts (XPS)", "surface": "bare AlN(10-10)", "species": "AlMe3 (trimethylaluminium), adsorbed whole. Its Al is bonded to 1 N of the surface; 1 of its C is bonded to 1 Al of the surface.", "structure_from": "r²SCAN+rVV10 in our DFT code relaxed it, after a search with a learned potential. It's the lowest structure found in which the adsorbate stays whole, but the search also met a lower product of a reaction. In that functional it lies at -3.02 eV from the clean slab and the free adsorbate.", "series": ["Core levels after adsorption of the methylaluminium chlorides on bare AlN(10-10), changing the number of Cl", "Core levels after adsorption of compounds of Al on bare AlN(10-10), changing the ligands", "Core levels after adsorption of the compounds MMe3 on bare AlN(10-10), changing the central atom M", "Core levels after adsorption of AlMe3 on the bare nonpolar faces of hexagonal semiconductors, changing the compound", "Core levels after adsorption of AlMe3 on AlN(10-10), changing how the surface is ended"], "slab": "The slab was cut from the bulk crystal, with 4 bilayers and a bare, relaxed back. The lowest 2 are held. Here its cell has 49 Al, 48 N, 3 C and 9 H in all, on 0.93 nm², which makes 1.08 of the added species per nm².", "definition": "A binding energy is the energy that takes one electron out of that atom's core shell, with the other electrons relaxed and the nuclei held, as in the main line of an X-ray photoelectron spectrum (XPS). It counts from the clean face's vacuum level, with the substrate's own lines held where they are on the clean face, as spectra are aligned in practice. A measured spectrum counts from the sample's Fermi level, and so lies several eV lower, so it's the distances between the lines here, the substrate's included, that compare with one. A shift is this line less the other, so that a positive one is a higher binding energy. Its initial-state part is the change in the depth of the shell's Kohn–Sham level without a hole, and its final-state part is the rest, which is negative where the hole is better screened. Satellites, multiplets and vibrations are left out.", "method": "Plane-wave PAW DFT in VASP 6.6.1, in r²SCAN, HSE06 and PBEsol, all on that one structure, with a cutoff of 450 eV, real-space projectors, Gaussian smearing of 0.05 eV, the Γ point, and the Coulomb kernel cut off across the vacuum. The PAW files are Al_GW, N_GW, C and H. Each energy is the difference of two self-consistent total energies, with and without the hole (ΔSCF). The hole is spherical and has no spin, and the rest of the core is frozen. The runs have no spin. The electron leaves the slab. Our own classical correction turns the thin slab, with a hole in every cell, into a thick solid with one hole. It treats the hole as a charge in a layered dielectric (after Komsa and Pasquarello, Phys. Rev. Lett. 110, 095505, 2013), whose permittivity is the slab's own answer to a field in r²SCAN. With a hole the bands' fillings are held, with few or no empty bands, so VASP's warnings of too few bands and of their order are expected. The energy is minimised until a step gains under 3 meV, or for at most 16 steps (twice, if those still gain over 30), in PBEsol from the ground state's orbitals, and then in each other functional from the last one's. That aims at the state which grows out of the ground state, though where the hole pulls an empty level down, electrons can drift into it. Charges are Bader's, from critic2, and count the hole's own. They're only a rough guide to a shift, since a hole makes its atom's basin swell, and the border between two atoms of one element moves easily. So a species' gain of Bader electrons overstates what the hole draws from the slab, most of all where its atom is bonded to the surface. A bond here is a distance within about 0.4 Å of the sum of two covalent radii.", "scale": "The calculation gives only differences, so each functional is made to match one measured line of each element, which no shift depends on: Al 2p3/2 at 72.7 eV from the Fermi level in aluminium (as given by Preobrajenski et al., 2021), with HSE06 made to match r²SCAN on AlCl3 gas instead; C 1s at 290.84 eV in CH4 gas (as given by Wang and Chong, 2025); N 1s at 405.52 eV in NH3 gas (as given by Jana and Herbert, 2023). ", "known_errors": "Our lab check was on OH, water and small molecules on oxides, half of them on TiO₂. r²SCAN missed 14 measured shifts between two lines of one element in one sample by 0.30 eV on average, or 11% of their mean size (HSE06 by 0.31 eV and PBEsol by 0.29 eV), and by 1.1 at most, and had the right sign in 14 of the 14 of 0.2 eV or more. It missed 4 distances between lines of unlike elements by 0.34 eV on average, or 0.16% (HSE06 by 0.26 eV and PBEsol by 0.53 eV), and by 0.5 at most. That met our own marks. It had no case like this one, with such a species on this sort of substrate, so these values' errors may be larger. The scale of Al is set in a metallic crystal, and carries over to other materials less well. On such scales r²SCAN's binding energies of gases were off from measurements by -0.1 to +0.1 eV for Sn, -1.2 to -0.3 eV for Ti, -1.1 to -0.3 eV for Cr, +0.3 to +0.4 eV for Fe and +0.2 to +0.9 eV for Co (at most 0.3%), and no other element was tested. A distance between such a line and another element's has that error too, and shifts between like compounds should be surer. On the molecules by which we chose the PAW files, r²SCAN's shifts differed on average from those of all-electron PySCF, whose whole core relaxes, by 0.15 eV for Al (6%; 6 molecules; 0.09 eV in the final-state part alone), 0.05 eV for C (1%; 10 molecules; 0.03 eV in the final-state part alone) and 0.04 eV for N (1%; 8 molecules; 0.02 eV in the final-state part alone). In tests on a few insulators and semiconductors, a line moved by 0.03 eV on average and 0.16 at most with the holes twice as far apart, at the same coverage (21 holes, in PBEsol); by 0.03 eV on average and 0.10 at most with a thicker slab (9 holes, in PBEsol); by 0.01 eV on average and 0.08 at most with a finer k-mesh (15 holes, in PBEsol); by 0.03 eV on average and 0.13 at most with a cutoff of 600 eV and exact projectors (9 holes, in r²SCAN). Between our thin slabs of one compound, the distance of the substrate's own lines from each other varies by up to about 0.4 eV (0.7 in SrTiO₃). No shift of a surface species from a free molecule was checked against measurements, and such a one also has the error of the face's vacuum level. The lines are for this coverage, and include the field of the species in the other cells. In three PBEsol tests outside metals, a quarter of the coverage moved a line by 0.14 to 0.37 eV, or 14 to 27% of the species' change to the vacuum level. A line also depends on its structure: bonds 0.02 Å shorter moved one molecule's Hf 4f by 0.22 eV.", "substrate": {"about": "Its own lines are of a hole on one atom near the clean slab's middle, which is only 4 Å under its outermost atoms, moved by their initial-state shifts to the mean of that element's atoms there.", "binding_energy_eV": {"Al 2p3/2": {"r²SCAN": 77.53, "HSE06": 77.4, "PBEsol": 77.48}, "N 1s": {"r²SCAN": 401.11, "HSE06": 401.12, "PBEsol": 401.35}}, "electronic_permittivity_in_the_slab's_middle_in_r²SCAN": 4.4, "change_of_the_vacuum_level_from_the_clean_face's_in_r²SCAN_eV": 0.2}, "lines": [{"line": "Al 2p3/2", "atom": "Al1", "which_is": "Al in AlMe3, bonded to 3 C, and to N of the surface", "atoms_like_it_with_itself": 1, "bond_lengths_ang": {"C": [1.96, 1.97, 2.3], "surface N": [1.89]}, "height_over_the_clean_face's_outermost_heavy_atom_ang": 1.9, "binding_energy_eV": {"r²SCAN": 77.81, "HSE06": 77.73, "PBEsol": 77.72}, "shifts": [{"from": "the substrate's own line", "eV": {"r²SCAN": 0.27, "HSE06": 0.33, "PBEsol": 0.24}, "initial-state_part_in_r²SCAN_eV": -0.11, "final-state_part_in_r²SCAN_eV": 0.38}, {"from": "free AlMe3's Al bonded to 3 C", "eV": {"r²SCAN": -1.53, "HSE06": -1.57, "PBEsol": -1.6}, "initial-state_part_in_r²SCAN_eV": -0.05, "final-state_part_in_r²SCAN_eV": -1.48}], "in_r²SCAN": {"bader_charge_without_and_with_the_hole_e": [2.31, 2.38], "species'_gain_of_bader_electrons_with_the_hole": 0.26, "correction_for_the_hole's_images_already_included_eV": 3.75}}, {"line": "C 1s", "atom": "C2", "which_is": "C in AlMe3, bonded to 3 H and Al, and to Al of the surface", "atoms_like_it_with_itself": 1, "bond_lengths_ang": {"H": [1.09, 1.1, 1.1], "Al": [2.3], "surface Al": [2.06]}, "height_over_the_clean_face's_outermost_heavy_atom_ang": 2.1, "binding_energy_eV": {"r²SCAN": 288.84, "HSE06": 288.83, "PBEsol": 288.89}, "shifts": [{"from": "free AlMe3's C bonded to 3 H and Al", "eV": {"r²SCAN": -0.62, "HSE06": -0.65, "PBEsol": -0.65}, "initial-state_part_in_r²SCAN_eV": 0.81, "final-state_part_in_r²SCAN_eV": -1.43}], "in_r²SCAN": {"bader_charge_without_and_with_the_hole_e": [-0.92, -1.46], "species'_gain_of_bader_electrons_with_the_hole": 0.16, "correction_for_the_hole's_images_already_included_eV": 3.73}}, {"line": "C 1s", "atom": "C3", "which_is": "C in AlMe3, bonded to 3 H and Al", "atoms_like_it_with_itself": 2, "bond_lengths_ang": {"H": [1.09, 1.1, 1.1], "Al": [1.96]}, "height_over_the_clean_face's_outermost_heavy_atom_ang": 2.9, "binding_energy_eV": {"r²SCAN": 287.91, "HSE06": 287.93, "PBEsol": 288.0}, "shifts": [{"from": "free AlMe3's C bonded to 3 H and Al", "eV": {"r²SCAN": -1.54, "HSE06": -1.55, "PBEsol": -1.55}, "initial-state_part_in_r²SCAN_eV": -0.33, "final-state_part_in_r²SCAN_eV": -1.21}], "in_r²SCAN": {"bader_charge_without_and_with_the_hole_e": [-0.72, -1.38], "species'_gain_of_bader_electrons_with_the_hole": 0.11, "range_of_the_like_atoms'_initial-state_shifts_from_this_one_eV": [0.0, 0.11], "correction_for_the_hole's_images_already_included_eV": 3.92}}, {"line": "Al 2p3/2", "atom": "Al4", "which_is": "surface Al bonded to 3 N, and to C of the species", "atoms_like_it_with_itself": 1, "bond_lengths_ang": {"N": [1.88, 1.88, 1.89], "species C": [2.06]}, "height_over_the_clean_face's_outermost_heavy_atom_ang": 0.1, "binding_energy_eV": {"r²SCAN": 78.09, "HSE06": 77.98, "PBEsol": 77.99}, "shifts": [{"from": "the substrate's own line", "eV": {"r²SCAN": 0.56, "HSE06": 0.57, "PBEsol": 0.51}, "initial-state_part_in_r²SCAN_eV": 0.43, "final-state_part_in_r²SCAN_eV": 0.13}], "in_r²SCAN": {"bader_charge_without_and_with_the_hole_e": [2.39, 2.61], "correction_for_the_hole's_images_already_included_eV": 3.44}}, {"line": "N 1s", "atom": "N5", "which_is": "surface N bonded to 3 Al, and to Al of the species", "atoms_like_it_with_itself": 1, "bond_lengths_ang": {"Al": [1.86, 1.87, 1.89], "species Al": [1.89]}, "height_over_the_clean_face's_outermost_heavy_atom_ang": 0.0, "binding_energy_eV": {"r²SCAN": 400.99, "HSE06": 401.01, "PBEsol": 401.21}, "shifts": [{"from": "the substrate's own line", "eV": {"r²SCAN": -0.12, "HSE06": -0.11, "PBEsol": -0.14}, "initial-state_part_in_r²SCAN_eV": -0.3, "final-state_part_in_r²SCAN_eV": 0.18}], "in_r²SCAN": {"bader_charge_without_and_with_the_hole_e": [-2.42, -1.78], "correction_for_the_hole's_images_already_included_eV": 3.44}}], "agreement_of_the_functionals": {"shifts_whose_sign_they_agree_on": 6, "shifts_whose_sign_they_disagree_on": 0, "their_mean_span": "0.05 eV, or 6% of the shifts' mean size"}, "clean_face's_top_atoms'_binding_energies_in_r²SCAN_eV": ["N bonded to 3 Al, 0.0 Å deep: 400.17", "Al bonded to 3 N, 0.2 Å deep: 78.31", "Al bonded to 4 N, 0.8 Å deep: 77.14", "N bonded to 4 Al, 0.8 Å deep: 401.69"], "structure": {"about": "In Å, with z along the outward normal. The atoms with lines are numbered, and the rest of the species and the slab's nearest atoms follow.", "cell_ang": [[10.556, 0.0, 0.0], [-4.685, 8.773, 0.0], [0.0, 0.0, 23.0]], "atoms": ["Al1 0.00 0.00 0.00", "C2 1.04 -2.05 0.17", "C3 1.25 1.16 0.97", "Al4 0.91 -1.73 -1.86", "N5 0.03 -0.06 -1.88", "H 0.98 2.21 0.81", "H 2.30 1.08 0.69", "H 1.15 0.99 2.05", "H 0.29 -1.97 0.98", "H 2.00 -1.77 0.61", "H 1.09 -3.14 0.02", "C -1.80 0.07 0.79", "H -1.76 0.08 1.89", "H -2.27 1.02 0.51", "H -2.48 -0.72 0.48", "Al 1.15 1.17 -2.73", "Al -1.62 -0.31 -2.73", "N -0.15 -2.99 -2.76", "N 2.55 -1.55 -2.75", "N -2.69 -1.56 -1.96", "N -2.31 4.31 -1.94", "N 2.78 1.36 -1.96", "N 0.23 2.83 -2.77", "N -2.50 1.37 -2.77", "Al -3.96 4.10 -2.70", "Al -1.22 5.56 -2.69", "N -1.33 -0.79 -4.57", "N 1.38 0.66 -4.57", "Al -1.86 -3.11 -2.15", "Al -0.43 -2.46 -4.58", "Al 2.27 -1.02 -4.58", "Al 3.60 -0.18 -2.14", "Al -1.49 2.77 -2.15", "Al -4.22 1.30 -2.12", "Al 1.25 4.22 -2.13"]}, "run_times": ["the ground state of a slab in VASP, in PBEsol and then r²SCAN and then HSE06, with its answer to a field (109 atoms): 814 s on 16 vCPUs (AMD EPYC).", "a core hole of a slab in VASP, in PBEsol and then r²SCAN and then HSE06, 5 runs (109 atoms): 236 to 538 s each on 16 vCPUs (AMD EPYC, Intel Xeon)."]}